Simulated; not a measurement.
{"formula": "La2Ni3Si5", "space_group": "Ibam", "property": "orbital make-up of the electronic states", "method": {"name": "r²SCAN, with Löwdin's projections of the states", "program": "our DFT code", "known_error": "In our tests on 61 crystals, our DFT code and VASP agreed within 0.05 eV on a centre and 1 point on a share nine times in ten, but another choice of orbitals often changes a share by 10 to 60% of itself, and typically moves a centre by 0.1 eV, or by 0.3 for an early metal's d and 0.7 for a metal's p."}, "notes": ["Our DFT code projects the states on free atoms' orbitals, made orthogonal by Löwdin's method, and our own script averages over energy, so counts and shares are approximate.", "A shell's centre is the mean energy of the middle 80% of its filled states, over all its element's atoms, and its marks are the means around their 10% and 90% points. Its count includes its share of the bonds, so a formally empty shell has one too.", "Energies are from the Fermi level, and states are counted down to −12 eV, or −17 for La 5d and Si 3p. A shell may have gaps between its marks, so its centre is a mean and needn't be a level. Weight in a distant band can pull a mark far out, and the centre too.", "Densities of states are of both spins, and are converged to about 5%, except beside narrow peaks and in dips. Those at the Fermi level are averaged over about 0.1 eV, so beside a steep edge they take in its tail.", "The rest of the states lies in shells that aren't named, such as most elements' outer s, or in no orbital, as between the atoms. Most metals' empty p shells aren't projected on, so their neighbours' counts and shares take in part of that weight.", "The d shell of La is wide enough to take in part of the neighbours' states, so its weight in the filled states and at the Fermi level can be too high.", "The f shell of La is empty in the free atom, so its count is mixed in from other states, and its weight in the filled states and at the Fermi level depends much on the projection."], "values": {"filled_shells": {"La 5d": {"electrons_per_atom": 2.5, "centre_eV": -3.17, "lower_mark_eV": -8.5, "upper_mark_eV": -0.6}, "La 4f": {"electrons_per_atom": 0.2, "centre_eV": -2.16, "lower_mark_eV": -5.8, "upper_mark_eV": -0.4}, "Ni 3d": {"electrons_per_atom": 8.9, "centre_eV": -2.43, "lower_mark_eV": -3.8, "upper_mark_eV": -1.2}, "Si 3p": {"electrons_per_atom": 2.9, "centre_eV": -3.84, "lower_mark_eV": -9.1, "upper_mark_eV": -1.1}}, "states_at_the_fermi_level_per_eV_per_atom": 0.3, "mean_states_per_eV_per_atom_in_ranges_from_the_fermi_level": {"−1.5 to 0 eV": 0.56, "−0.3 to 0 eV": 0.32, "0 to 0.3 eV": 0.28, "0 to 1.5 eV": 0.33}, "shares_at_the_fermi_level_percent": {"Ni 3d": 33, "Si 3p": 32, "La 5d": 19, "La 4f": 5, "the rest": 11}, "states_at_the_fermi_level_per_eV_per_atom_of_its_element": {"La 5d": 0.28, "La 4f": 0.074, "Ni 3d": 0.33, "Si 3p": 0.19}}, "structure": {"cell": {"a": 9.748, "b": 11.497, "c": 5.807}, "sites": [["La", "8j", 0.2416, 0.3714, 0], ["Ni", "4a", 0, 0, 0.25], ["Ni", "8j", 0.1127, 0.6309, 0], ["Si", "4b", 0.5, 0, 0.25], ["Si", "8g", 0, 0.2431, 0.25], ["Si", "8j", 0.1399, 0.1116, 0]], "relaxed_in": "r²SCAN", "starting_structure": "a calculated one from the Alexandria database"}, "ground_state": {"method": "r²SCAN", "program": "our DFT code", "energy_above_hull_meV_per_atom": 0, "magnetic_order": "none"}, "notes_on_the_results": {"notes": ["Within 1.5 eV of the Fermi level the density of states, per eV and atom and averaged over about 0.1 eV, is highest (0.90) at −1.40 eV. Within 1.5 eV of the Fermi level it is lowest (0.22) at +0.60 eV."]}, "run_times": {"this_property": ["Our DFT code, r²SCAN single point with density of states (20 atoms, 7×7×7 k-mesh, 13×13×13 k-mesh for the density of states): 2.0 min on 16 vCPUs (AMD EPYC)."]}}